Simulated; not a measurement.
{"film": "TiSi2", "face": "C49-TiSi₂(021)", "precursor": "Ti(CH3)Cl3", "co_reactants": ["SiH2I2"], "about": "A calculated cycle of thermal atomic layer deposition (ALD), in growth on one face of the film itself, so it says nothing of nucleation on another material. Its values are calculated, and use a measurement only where they say so. The precursor and the process may never have been tried, and volatility wasn't calculated. * marks an adsorbed species, (g) a gas and (s) a solid. Formulas show which atoms are joined, and no multiple bonds.", "caveat": "In rev-vdW-DF2's tests of this slab with Cl, CO and an adatom, a finer k-mesh than the energies' moved an energy of adsorption by up to 0.010 eV (0.7%), a wider cell (where the site was the same) by 0.01 eV (0.8%), and more held layers by 0.04 eV (3.3%), where the percentages are of those energies' mean size. By rev-vdW-DF2's static energies this ending would take up more Si even at the film's Si-poor limit, so a lone fragment here binds to a face that would probably be partly covered. The solid TiSi2 of a cycle's reactions is the usual form, against which this one's static energy is -0.015 eV an atom in rev-vdW-DF2. The film is taken to be this form of the crystal, though it may grow in another, or be amorphous.", "series": ["Thermal ALD on C49-TiSi₂(021) with SiH2I2, in which the metal's precursor changes", "Thermal ALD on C49-TiSi₂(021) from Ti(CH3)Cl3, in which the co-reactant changes", "Thermal ALD from Ti(CH3)Cl3 and SiH2I2, in which the film or its face changes"], "conditions": "Ti(CH3)Cl3 at 10 Pa for 2 s, then SiH2I2 at 100 Pa for 10 s, each followed by 5 s in vacuum.", "method": {"slab": "The slab was cut from the crystal at rev-vdW-DF2's lattice (a = 3.537, b = 13.585, c = 3.572 Å), and is 8.6 Å thick, with its lowest 56% of atoms held and Si outermost. In rev-vdW-DF2 it had the lowest surface energy, by only 0.1%, of 34 endings of 9 low-index faces that aren't polar, each in its smallest cell, at chemical potentials midway between those of the film's equilibria with its two neighbouring solids.", "dft": "Plane-wave PAW DFT in our DFT code. Each adsorbed fragment and each step was calculated alone on a slab about 11 to 14 Å wide. Learned potentials proposed poses and paths, and rev-vdW-DF2 gave the structures and the adsorbates' harmonic vibrations. r²SCAN+rVV10, optB88-vdW and RPBE are single points on those. optB88-vdW is close kin to rev-vdW-DF2, so their agreement shows little. RPBE has no dispersion, and can leave a molecule unbound on those structures, which acts as a false barrier to its landing, so its kinetics means little for bulky precursors.", "network": "The steps were listed by rule: the loss of each ligand, the scissions of small fragments, chosen transfers of H and of ligands, and the ways to volatile products. A step outside that list may be faster. A metal complex or silane that any of our cycles doses is taken only in the pose in which it lands, even where a step makes it on the face. Some have a form that is lower by 0.2 to about 2 eV, so such a step can be far too slow. No step here joins C* to C2*, which can matter. ", "rates": "Harmonic transition-state theory, on the adsorbates' own modes less a saddle's lowest, with those under 50 cm⁻¹ raised to that, and ideal gases with their full entropy. There's no tunnelling, and equivalent paths count once. Diffusion and a molecule's landing in its adsorbed state are assumed to have no barrier. An atom joins or leaves a solid, with no barrier, as a bare adatom. On a flat face a lone one usually lies well above the solid, so the last ligand may leave more easily at a real step or island. A metal atom can also do so with one of the face's O, as at a kink, and in a further run with one halogen. Either can give etching, which may or may not be real. Where DFT's layers of a compound film's own elements, or of Al or Zn, gather into islands, atoms also pass straight between those and the solids, which can speed etching as well as growth, though a step's values are a lone adatom's. Other atoms first have to leave theirs.", "simulation": "Our own mean-field rate equations, with 15 sites a nm² and nothing fitted to measurements, ran from the clean face for up to 100 cycles. Residues can go on building up for thousands, so even a growth that isn't marked as still changing may later fall, or stop. By-products never return, one with a metal, Si or B but no C or H leaves no faster than its vapour pressure in that functional allows (where it isn't also a reactant, and the calculated solids and 100 Pa of O2 can make it up; RPBE's is often many powers of ten above the others', and can give false etching), and the face keeps its structure. In a cycle, residues stay on top and block the face, and a solid that their chemical potentials favour is only noted. The precursor was also run by itself, on the steps that all its cycles on this face share, and once more with its metal's carbides, nitrides, oxides and phosphides free to grow and one atomic layer of the film within reach. Any carbon of its own can also become graphite, with no barrier, in a third such run, and in no other. In those three its own O, and its N except on a nitride, are crowded as its other fragments are. No other solid has a surface of its own, so the model can miss the growth of an oxide that ends a real window. The cycles ended sooner only where they repeated exactly, or were very slow to integrate. Any others are marked as still changing if their deposit varied by over 5% plus 0.005 atoms a nm² in the last 30, unless they swing. A swing's mean can depend on the time steps. The metal and each calculated compound of the film's two elements can grow, with no barrier to nucleation or to mixing, though a bare metal atom reaches a compound only through its pure solid, and one atomic layer of the earlier film can react in each cycle, or in the whole of a reactant's run by itself. Many windows rest on that depth. Si or B that nothing takes up stays adsorbed, so its dose limits itself by assumption. Bare foreign adatoms that are under 1e-20 a site name no solid, unless the face also holds islands of them, or bare carbon chains. A gas whose solids weren't calculated is assumed to have another halide's vapour pressure: TiI3 takes TiBr3's and TiI4 takes TiBr4's. In rev-vdW-DF2 at 300 °C, 37 pairs of one metal's like chlorides, bromides and iodides, of which at least one was under 100 Pa, differed by a mean 0.8 powers of ten (6% of the free energy of vaporisation), and Mo's and Rh's fluorides by up to 4.", "crowding": "A fragment's binding weakens as in DFT's layers of it, or of one with the same two or more atoms other than H, and steeply beyond the densest, which a small cell can make too sharp for a large ligand. Any other, and NH3, is raised by the layer's spreading pressure times its van der Waals footprint, and if it's volatile by at most its binding. Any attraction in DFT's layers is left out, unless single atoms gather into islands. A gas with a calculated vapour pressure counts as volatile above 1e-4 Pa, a sharp switch that can itself start or stop the growth. Only this cycle's own layers lend their curves, so another cycle on this face may crowd the same fragment differently. A molecule that may lie on top of the layer takes almost no room, so one that evaporates slowly can pile up past a layer. A metal complex's saddle is raised as its reactants are, and any other by the mean of its two sides. There are no hydrogen bonds between unlike species, so NH3 and H2O are hindered too much. In 5678 of our rev-vdW-DF2 calculations of a fragment or a saddle in a layer of another, made after this rule was chosen, the mean rise was 0.52 eV, and 0.80 eV by this rule, whose mean error was 0.50 eV (77% of the rises' mean size). 40% of those layers were of O, CO, Cl or F, and 75% on pure metals. A full layer can jam, since a step's products need their whole size in it, which can give a false lack of growth. Growth can be very sensitive to those sizes: making one residue 7% smaller cut one cycle's a hundredfold, and giving fragments that differ only in H their own sizes, in place of one, moved some onsets by over 200 K, in several functionals alike. The model also assumes that H crowds only H, that bare metal atoms crowd only each other, that a co-reactant's own O, N, halogen, Si, B, Al or Zn species crowd only each other (but for O beside a halide or oxide precursor), and that all the rest crowd each other. In DFT's layers those groups do crowd each other. The assumption stands in for a real layer's defects and for reactions on top of it, so the groups' amounts can add up to more than a real face holds. One further run has a single group."}, "checks_against_measurements": ["This model missed our pass mark against published processes (70% of each outcome right, and temperatures within 50 K, better than guessing their median and 75% in order). So did an earlier version, whose cases guided its changes. It ran at its own doses, on flat faces, and is fitted to no case, but wasn't built blind to any. Growth counted, self-limited or not, at any temperature that the paper tried, unless one foreign solid stayed favoured. The figures are rev-vdW-DF2's. Its new cases are too few for a pass. Of 6 processes that grew the metal, it grew it in 3, but all of those are just old cases with one more dose. In 6 that grew an oxide or a nitride, it grew no metal, but nothing else either. For 7 precursors, its temperatures of decomposition were a mean 219 K from the published ones (42% of the absolute temperature; +162 K with its sign), or 120 K (23%; +40 K) if their carbon can become graphite, against 85 K for guessing their median. Many of the published ones are only upper bounds, and one is disputed. On the old cases, which are no test of the changes, it grew the metal in 19 of the 24 that did (RPBE in 4, and rev-vdW-DF2 in 2 if every adsorbate crowds every other), and wrongly in 3 of the 11 that didn't. It was off by 78 K (16%; +58 K) in 18 lowest reported temperatures of growth, against 47 K for guessing, and by 267 K (50%; +255 K) in 8 of decomposition, or 126 K (24%; +37 K) with graphite, against 86 K. Temperatures outside 50 to 650 °C count as those ends, and without graphite 9 of the 15 precursors didn't decompose below 650 °C. Most of the processes that grew the metal burn the ligands of Ru, Rh or Ir, and none confirms the model's growth from a chloride, or of a silicide or an aluminide.", "The model also missed our pass mark on published processes for Co, Cu, Ni, Pt, W and four nitrides, with no silicide or aluminide among them. They were listed beforehand, but the model was then changed after runs on closely related cycles, and a few weren't calculated. In rev-vdW-DF2 it grew the metal in 13 of 15 that did (7 if every adsorbate crowds every other, and 4 in RPBE), though two of those were only a Cu precursor's own decomposition. The count stayed at 13 until more of nitrogen's steps were added, which made it 14, but that came after these results had been seen, so the gain is no test. It grew the metal in just 2 of 12 more that had been set aside as poorer tests. It grew a conducting nitride in 2 of 10 that did, and only from 450 °C. Of 28 that gave an oxide, another nitride or nothing, it wrongly grew the conductor in 11 (4 with that crowding), and nothing in 14. With O₂ or O₃ as the only co-reactant, all 12 processes of Co, Cu, Ni and W really gave oxides, but it gave the metal in 7. It was off by a mean 122 K (23% of the absolute temperature; +89 K with its sign) in 11 lowest reported temperatures of growth, most of all on the nitrides, against 79 K for guessing their median. In 11 temperatures of decomposition, many only bounds and none on Cu or Ni, it was off by 264 K (51%; +264 K), or 135 K (26%; +84 K) with graphite, against 66 K. Those figures count as 650 °C the 2 that didn't grow below that, and the 7 that didn't decompose (1 with graphite).", "Against the tabulated enthalpies of 26 whole reactions of 12 precursors (halides, carbonyls and RuO₄), for each molecule of precursor, the mean absolute error was 1.57 eV (47% of the mean size) in rev-vdW-DF2, 1.59 (47%) in r²SCAN+rVV10, 1.94 (57%) in optB88-vdW and 1.76 (52%) in RPBE. Every one was too far uphill in every method, so the methods' spread doesn't show this error. VASP repeated three of them in all but RPBE, and was a further 0.05 to 0.36 eV uphill (2% to 13% of the error). In rev-vdW-DF2, 93 differences between them of over 0.3 eV (5.1 on average) were 15% off, and 95% had the right sign. So rev-vdW-DF2 missed our pass mark (0.5 eV and 15%). For 3 that burn two precursors' ligands, the mean absolute error was 5.53 eV (8.9% of the mean size) in rev-vdW-DF2, 4.46 (7.1%) in r²SCAN+rVV10, 5.67 (9.1%) in optB88-vdW and 4.88 (7.8%) in RPBE. So rev-vdW-DF2 missed our pass mark (the same).", "Against 15 barriers of small molecules on Ru, Rh, Ir and NiAl, derived from measurements (three are those of functionals that match molecular beams, one of them RPBE), the mean absolute error was 0.41 eV (46% of the mean size) in rev-vdW-DF2, 0.50 (55%) in r²SCAN+rVV10, 0.35 (39%) in optB88-vdW and 0.16 (18%) in RPBE. On average rev-vdW-DF2 put the 7 from the gas 0.56 eV (77%) too low, the 5 splittings on the surface 0.29 eV (31%) too low and the 3 recombinations 0.28 eV (22%) too high. In rev-vdW-DF2, 29 differences between them of over 0.2 eV (0.87 on average) were 58% off, and 86% had the right sign. So rev-vdW-DF2 missed our pass mark (0.2 eV and 25%, with differences under 50% off and 85% right in sign). RPBE met it. Trends between faces are barely tested. No measured case had a halogen, a precursor or a large ligand, or was on Mo or a silicide.", "Against 9 binding energies of H, O and small molecules on Ru, Rh and Ir, derived from measurements, the mean absolute error was 0.33 eV (29% of the mean size) in rev-vdW-DF2, 0.49 (43%) in r²SCAN+rVV10, 0.33 (29%) in optB88-vdW and 0.29 (25%) in RPBE. In rev-vdW-DF2, all of them were too strong. RPBE's error is mostly that of NH₃ and two alkanes, which it binds too weakly or not at all. In rev-vdW-DF2, 7 differences between them of over 0.2 eV (0.61 on average) were 25% off, and 100% had the right sign. So rev-vdW-DF2 missed our pass mark (0.2 eV and 25%, with differences under 50% off and 85% right in sign). Trends between faces are barely tested. No measured case had a halogen, a precursor or a large ligand, or was on Mo or a compound."], "this_network": {"fragments": 78, "steps": {"with a saddle": 111, "with no saddle on their lowest proposed path": 3, "with an estimated top": 6, "dropped, since a fragment of theirs falls apart by itself": 2}, "layers": 13}, "how_steps_are_given": "Each functional's list is the reaction energy and the barrier (electronic, in eV), and log10 of the rate constant per second at 200, 300 and 400 °C. All are for the bare face, and count from reactants that lie apart, so crowding changes them. A rate is the constant times each reactant's coverage, and a landing's is for one site at its dose's pressure. The bonds and the prefactor are rev-vdW-DF2's, and the prefactor goes with the electronic barrier at 300 °C. The lists of fastest steps rank only scissions, chosen transfers and desorption, and not additions or most other reverse steps, which may be faster.", "cycle": {"simulation": "rev-vdW-DF2's at 525 °C", "outcome": "self-limited growth, with solid C favoured", "its last cycle's balance for each Ti atom, to two figures, without traces but with side reactions, which an endless supply of gas can make huge": "3.7 Ti(CH3)Cl3(g) + 29 SiH2I2(g) → TiSi2(s) + 2.5 TiI4(g) + 0.13 TiCl3(g) + 5.3 SiCl2(g) + 22 SiI2(g) + 1.8 C2H2(g) + 33 H2(g) + 0.42 I2(g) + 0.16 HI(g) + 3.5 I(g)", "route": "One closed route along that cycle's net flows, for one unit of TiSi2. Others run beside it, so its net reaction needn't be the balance.", "net": {"reaction": "Ti(CH3)Cl3(g) + 7/2 SiH2I2(g) → TiSi2(s) + 3/2 SiCl2(g) + 1/2 C2H2(g) + 9/2 H2(g) + 7 I(g)", "electronic energy, and free energy at 200, 300 and 400 °C with each gas at 1 bar, in eV": {"rev-vdW-DF2": [15.36, 10.56, 9.62, 8.68], "r²SCAN+rVV10": [16.27, 11.46, 10.53, 9.58], "optB88-vdW": [15.65, 10.84, 9.9, 8.96], "RPBE": [14.93, 10.13, 9.19, 8.25]}, "agreement": "The functionals agree on the sign at 300 °C, where they differ by up to 1.34 eV, or 14% of its mean size.", "by_other_methods": {"about": "Enthalpy at 298 K, partly from measurement. The gases and the solid's free atoms are in each method, in Gaussians, with rev-vdW-DF2's vibrations. The atoms condense by their elements' measured enthalpies of sublimation (CRC Handbook, 2000), and a compound forms from its elements in rev-vdW-DF2. It has no spin–orbit coupling, whose lowering of a heavy atom would put deposition further downhill. No rate or simulation uses it. Against the tabulated enthalpies of 12 reductions of gaseous halides and oxides by H₂, the mean absolute error was 0.46 eV (20% of the mean size) in ωB97M-V, 0.55 (23%) in ωB97M(2) and 0.35 (15%) in CCSD(T). So ωB97M-V missed our pass mark (0.5 eV and 15%). On the 26 reactions by which the slabs' methods were checked, the mean absolute error was 0.72 eV (21% of the mean size) in ωB97M-V, 0.85 (25%) in ωB97M(2) and 0.32 (9.4%) in CCSD(T). On the 3 that burn ligands, the mean absolute error was 1.68 eV (2.7% of the mean size) in ωB97M-V, 1.68 (2.7%) in ωB97M(2) and 0.32 (2.1%) in CCSD(T) (on the 1 that gave a value). No scored case had Rh or Ir.", "enthalpy_at_25_°C_eV": {"CCSD(T)": 14.58, "ωB97M-V": 13.69, "ωB97M(2)": 14.73}}}, "doses": [{"dose": "Ti(CH3)Cl3", "sum": "Ti(CH3)Cl3(g) + 7/2 Si* → TiSi2(s) + 3/2 SiCl2(g) + 3/2 H2(g) + 1/2 C2*", "steps": [{"step": "Ti(CH3)Cl3(g) → Ti(CH3)Cl3*", "rev-vdW-DF2": [-0.45, 0.0, 3.8, 3.8, 3.7], "r²SCAN+rVV10": [-0.47, 0.0, 3.8, 3.8, 3.7], "optB88-vdW": [-0.57, 0.0, 3.8, 3.8, 3.7], "RPBE": [0.28, 0.28, -3.0, -2.2, -1.6]}, {"step": "Ti(CH3)Cl3* → Ti(CH3)Cl2* + Cl*", "note": "Its top is the highest of several saddles.", "rev-vdW-DF2": [-1.47, 0.13, 10.9, 11.1, 11.3], "r²SCAN+rVV10": [-1.61, 0.14, 10.8, 11.0, 11.2], "optB88-vdW": [-1.28, 0.14, 10.8, 11.0, 11.2], "RPBE": [-0.46, 0.36, 8.4, 9.1, 9.5], "bonds_at_the_saddle": "Ti–Cl 2.25 Å", "log10_prefactor": 12.2}, {"step": "Ti(CH3)Cl2* → TiCl2* + CH3*", "rev-vdW-DF2": [-0.71, 0.25, 10.7, 11.1, 11.4], "r²SCAN+rVV10": [-0.74, 0.27, 10.4, 10.9, 11.2], "optB88-vdW": [-0.63, 0.23, 10.8, 11.2, 11.5], "RPBE": [-0.91, 0.0, 13.0, 13.1, 13.1], "bonds_at_the_saddle": "Ti–C 3.02 Å", "log10_prefactor": 13.3}, {"step": "TiCl2* → TiCl* + Cl*", "rev-vdW-DF2": [-0.32, 0.29, 9.6, 10.2, 10.5], "r²SCAN+rVV10": [-0.4, 0.14, 11.2, 11.5, 11.7], "optB88-vdW": [-0.3, 0.27, 9.9, 10.4, 10.7], "RPBE": [-0.35, 0.02, 12.5, 12.6, 12.6], "bonds_at_the_saddle": "Ti–Cl 3.16 Å", "log10_prefactor": 12.7}, {"step": "TiCl* → Ti* + Cl*", "rev-vdW-DF2": [0.67, 1.21, -0.9, 1.4, 2.9], "r²SCAN+rVV10": [0.66, 1.35, -2.4, 0.1, 1.9], "optB88-vdW": [0.74, 1.2, -0.8, 1.4, 3.0], "RPBE": [0.89, 1.53, -4.3, -1.5, 0.5], "bonds_at_the_saddle": "Ti–Cl 2.95 Å", "log10_prefactor": 12.0}, {"step": "CH3* → CH2* + H*", "rev-vdW-DF2": [0.42, 0.92, 4.4, 5.9, 6.9], "r²SCAN+rVV10": [0.42, 1.0, 3.5, 5.1, 6.3], "optB88-vdW": [0.41, 0.94, 4.1, 5.7, 6.7], "RPBE": [0.51, 1.01, 3.4, 5.1, 6.2], "bonds_at_the_saddle": "C–H 1.79 Å", "log10_prefactor": 13.9}, {"step": "CH2* → CH* + H*", "rev-vdW-DF2": [-0.33, 0.75, 6.2, 7.3, 8.2], "r²SCAN+rVV10": [-0.45, 0.84, 5.2, 6.6, 7.5], "optB88-vdW": [-0.29, 0.82, 5.4, 6.8, 7.7], "RPBE": [-0.23, 0.87, 4.9, 6.3, 7.3], "bonds_at_the_saddle": "C–H 1.64 Å", "log10_prefactor": 14.0}, {"step": "Cl* + Si* → SiCl*", "times": "3/2", "rev-vdW-DF2": [0.18, 0.89, 3.2, 4.9, 6.0], "r²SCAN+rVV10": [0.22, 1.03, 1.7, 3.6, 4.9], "optB88-vdW": [0.23, 0.97, 2.3, 4.1, 5.4], "RPBE": [-0.05, 0.72, 5.0, 6.3, 7.2], "bonds_at_the_saddle": "Si–Cl 2.57 Å", "log10_prefactor": 12.7}, {"step": "SiCl* + Cl* → SiCl2*", "times": "3/2", "rev-vdW-DF2": [0.72, 1.12, 0.7, 2.8, 4.3], "r²SCAN+rVV10": [0.73, 1.32, -1.5, 1.0, 2.7], "optB88-vdW": [0.6, 1.06, 1.4, 3.3, 4.7], "RPBE": [0.56, 1.22, -0.4, 1.9, 3.5], "bonds_at_the_saddle": "Si–Cl 2.38 Å", "log10_prefactor": 12.6}, {"step": "SiCl2* → SiCl2(g)", "times": "3/2", "rev-vdW-DF2": [2.13, 2.13, -4.8, -1.1, 1.5], "r²SCAN+rVV10": [2.53, 2.53, -9.1, -4.6, -1.5], "optB88-vdW": [2.08, 2.08, -4.3, -0.7, 1.9], "RPBE": [1.49, 1.49, 2.0, 4.5, 6.3], "log10_prefactor": 17.6}, {"step": "Ti* → Ti(s)", "reaction_energy_eV": {"rev-vdW-DF2": 0.47, "r²SCAN+rVV10": 0.6, "optB88-vdW": 0.43, "RPBE": 0.49}}, {"step": "1/2 Ti(s) + Si* → 1/2 TiSi2(s)", "times": "2", "reaction_energy_eV": {"rev-vdW-DF2": -0.81, "r²SCAN+rVV10": -0.82, "optB88-vdW": -0.71, "RPBE": -0.78}}, {"step": "2 H* → H2*", "times": "3/2", "note": "Its top is the highest of several saddles.", "rev-vdW-DF2": [0.77, 0.95, 3.6, 5.5, 6.8], "r²SCAN+rVV10": [0.99, 1.16, 1.5, 3.7, 5.3], "optB88-vdW": [0.72, 0.92, 4.0, 5.9, 7.1], "RPBE": [0.57, 0.84, 4.9, 6.5, 7.7], "bonds_at_the_saddle": "H–H 0.77 Å", "log10_prefactor": 13.9}, {"step": "H2* → H2(g)", "times": "3/2", "rev-vdW-DF2": [0.05, 0.05, 11.1, 11.0, 11.0], "r²SCAN+rVV10": [0.04, 0.04, 11.2, 11.1, 11.0], "optB88-vdW": [0.06, 0.06, 11.0, 10.9, 10.9], "RPBE": [-0.01, 0.0, 11.7, 11.5, 11.4], "log10_prefactor": 11.5}, {"step": "CHC* → C2* + H*", "rev-vdW-DF2": [0.37, 1.25, 1.1, 3.2, 4.7], "r²SCAN+rVV10": [0.26, 1.29, 0.8, 2.9, 4.5], "optB88-vdW": [0.4, 1.29, 0.8, 2.9, 4.5], "RPBE": [0.35, 1.34, 0.1, 2.4, 4.0], "bonds_at_the_saddle": "C–H 1.50 Å", "log10_prefactor": 14.2}, {"step": "C2* → 2 C*", "times": "1/2", "rev-vdW-DF2": [-0.84, 0.88, 4.4, 6.0, 7.1], "r²SCAN+rVV10": [-0.97, 0.98, 3.3, 5.1, 6.4], "optB88-vdW": [-0.97, 0.83, 4.9, 6.4, 7.5], "RPBE": [-0.67, 1.02, 2.9, 4.7, 6.0], "bonds_at_the_saddle": "C–C 1.94 Å", "log10_prefactor": 13.7}, {"step": "CH* + C* → CHC*", "rev-vdW-DF2": [0.67, 1.46, -2.6, 0.1, 2.0], "r²SCAN+rVV10": [0.9, 1.62, -4.4, -1.4, 0.7], "optB88-vdW": [0.71, 1.52, -3.3, -0.5, 1.5], "RPBE": [0.62, 1.4, -2.0, 0.6, 2.4], "bonds_at_the_saddle": "C–C 1.98 Å", "log10_prefactor": 12.9}]}, {"dose": "SiH2I2", "sum": "7/2 SiH2I2(g) + 1/2 C2* → 1/2 C2H2(g) + 3 H2(g) + 7 I(g) + 7/2 Si*", "steps": [{"step": "SiH2I2(g) → SiH2I2*", "times": "7/2", "rev-vdW-DF2": [-0.49, 0.0, 4.7, 4.6, 4.4], "r²SCAN+rVV10": [-0.49, 0.0, 4.7, 4.6, 4.4], "optB88-vdW": [-0.59, 0.0, 4.7, 4.6, 4.6], "RPBE": [0.23, 0.23, -2.1, -1.5, -1.0]}, {"step": "SiH2I2* → SiHI2* + H*", "times": "7/2", "note": "In DFT further bonds parted beyond its top.", "rev-vdW-DF2": [-1.32, 0.16, 10.9, 11.2, 11.3], "r²SCAN+rVV10": [-1.37, 0.19, 10.5, 10.8, 11.0], "optB88-vdW": [-1.08, 0.25, 9.9, 10.3, 10.6], "RPBE": [-0.43, 0.4, 8.4, 9.0, 9.5], "bonds_at_the_saddle": "Si–H 1.57 Å", "log10_prefactor": 12.5}, {"step": "SiHI2* → SiHI* + I*", "times": "7/2", "rev-vdW-DF2": [-0.5, 0.09, 11.4, 11.6, 11.7], "r²SCAN+rVV10": [-0.71, 0.06, 11.8, 11.9, 11.9], "optB88-vdW": [-0.54, 0.02, 12.2, 12.2, 12.3], "RPBE": [-0.98, 0.02, 12.2, 12.2, 12.2], "bonds_at_the_saddle": "Si–I 3.54 Å", "log10_prefactor": 12.4}, {"step": "SiHI* → SiI* + H*", "times": "7/2", "rev-vdW-DF2": [-0.48, 0.24, 11.2, 11.5, 11.8], "r²SCAN+rVV10": [-0.5, 0.36, 9.9, 10.5, 10.9], "optB88-vdW": [-0.37, 0.36, 9.9, 10.5, 10.9], "RPBE": [-0.46, 0.29, 10.7, 11.2, 11.5], "bonds_at_the_saddle": "Si–H 2.15 Å", "log10_prefactor": 13.7}, {"step": "SiI* → Si* + I*", "times": "7/2", "rev-vdW-DF2": [-0.3, 0.41, 8.1, 8.8, 9.4], "r²SCAN+rVV10": [-0.35, 0.48, 7.4, 8.2, 8.9], "optB88-vdW": [-0.33, 0.43, 7.8, 8.6, 9.2], "RPBE": [-0.04, 0.48, 7.3, 8.2, 8.8], "bonds_at_the_saddle": "Si–I 3.19 Å", "log10_prefactor": 12.4}, {"step": "C2* + H* → CHC*", "times": "1/2", "rev-vdW-DF2": [-0.37, 0.89, 4.1, 5.8, 6.9], "r²SCAN+rVV10": [-0.26, 1.03, 2.7, 4.5, 5.9], "optB88-vdW": [-0.4, 0.88, 4.2, 5.8, 6.9], "RPBE": [-0.35, 0.99, 3.0, 4.9, 6.1], "bonds_at_the_saddle": "C–H 1.50 Å", "log10_prefactor": 13.6}, {"step": "CHC* + H* → C2H2*", "times": "1/2", "rev-vdW-DF2": [-0.1, 0.41, 8.8, 9.5, 10.0], "r²SCAN+rVV10": [-0.15, 0.45, 8.3, 9.1, 9.7], "optB88-vdW": [-0.12, 0.44, 8.4, 9.2, 9.7], "RPBE": [-0.25, 0.41, 8.7, 9.5, 10.0], "bonds_at_the_saddle": "C–H 1.56 Å", "log10_prefactor": 13.1}, {"step": "C2H2* → C2H2(g)", "times": "1/2", "rev-vdW-DF2": [2.42, 2.42, -7.8, -3.4, -0.4], "r²SCAN+rVV10": [2.62, 2.62, -9.9, -5.2, -1.9], "optB88-vdW": [2.34, 2.34, -6.9, -2.7, 0.2], "RPBE": [1.76, 1.76, -0.8, 2.3, 4.5], "log10_prefactor": 17.8}, {"step": "2 H* → H2*", "times": "3", "values": "as above"}, {"step": "H2* → H2(g)", "times": "3", "values": "as above"}, {"step": "I* → I(g)", "times": "7", "rev-vdW-DF2": [2.81, 2.81, -15.5, -10.3, -6.7], "r²SCAN+rVV10": [2.89, 2.89, -16.2, -11.0, -7.3], "optB88-vdW": [2.77, 2.77, -15.0, -9.9, -6.4], "RPBE": [2.2, 2.2, -9.0, -5.0, -2.1], "log10_prefactor": 14.4}]}]}, "competing_reactions": {"fastest_steps_of_each_reactant_and_ligand": {"Ti(CH3)Cl3*": [{"step": "Ti(CH3)Cl3* → Ti(CH3)Cl3(g)", "rev-vdW-DF2": [0.45, 0.45, 12.1, 12.7, 13.1], "r²SCAN+rVV10": [0.47, 0.47, 11.8, 12.4, 12.9], "optB88-vdW": [0.57, 0.57, 10.7, 11.6, 12.1], "RPBE": [-0.28, 0.0, 13.0, 13.1, 13.1], "log10_prefactor": 16.6}, {"step": "Ti(CH3)Cl3* → Ti(CH3)Cl2* + Cl*", "values": "as above"}, {"step": "Ti(CH3)Cl3* + H* → TiCl3* + CH4*", "note": "Its top is the highest of several saddles.", "rev-vdW-DF2": [-1.47, 0.21, 9.1, 9.5, 9.7], "r²SCAN+rVV10": [-1.43, 0.3, 8.1, 8.6, 9.0], "optB88-vdW": [-1.42, 0.41, 6.9, 7.7, 8.2], "RPBE": [-0.85, 0.93, 1.4, 3.1, 4.3], "bonds_at_the_saddle": "Ti–C 2.21 Å, C–H 1.55 Å", "log10_prefactor": 11.3}], "SiH2I2*": [{"step": "SiH2I2* → SiH2I2(g)", "rev-vdW-DF2": [0.49, 0.49, 12.2, 12.9, 13.1], "r²SCAN+rVV10": [0.49, 0.49, 12.2, 12.9, 13.1], "optB88-vdW": [0.59, 0.59, 11.1, 12.0, 12.6], "RPBE": [-0.23, 0.0, 13.0, 13.1, 13.1], "log10_prefactor": 17.2}, {"step": "SiH2I2* → SiH2I* + I*", "note": "In DFT further bonds parted beyond its top.", "rev-vdW-DF2": [-1.62, 0.03, 12.1, 12.1, 12.1], "r²SCAN+rVV10": [-1.76, 0.05, 11.9, 11.9, 11.9], "optB88-vdW": [-1.47, 0.11, 11.2, 11.4, 11.5], "RPBE": [-1.18, 0.28, 9.5, 9.9, 10.3], "bonds_at_the_saddle": "I–Si 2.48 Å", "log10_prefactor": 12.4}, {"step": "SiH2I2* → SiHI2* + H*", "values": "as above"}], "CH3*": [{"step": "CH3* → CH2* + H*", "values": "as above"}, {"step": "CH3* → CH3(g)", "rev-vdW-DF2": [2.7, 2.7, -11.0, -6.2, -2.9], "r²SCAN+rVV10": [2.68, 2.68, -10.7, -6.0, -2.7], "optB88-vdW": [2.64, 2.64, -10.3, -5.7, -2.4], "RPBE": [2.16, 2.16, -5.2, -1.4, 1.2], "log10_prefactor": 17.6}]}, "the_precursor_alone": {"about": "One dose and purge of the precursor on the clean face at 400 °C, in rev-vdW-DF2's simulation.", "gases_given_off_less_taken_up_per_nm2": {"H2(g)": 6.2, "Ti(CH3)Cl3(g)": -4.1, "TiCl4(g)": 3.0, "TiCl3(g)": 0.13, "SiCl2(g)": 0.0065, "HCl(g)": 0.0057}, "left_on_each_nm2": {"Si*": 3.8, "C*": 3.5, "C2*": 0.3}, "one_of_its_routes": "1/4 TiSi2(s) + Ti(CH3)Cl3(g) → 1/2 TiSi(s) + 3/4 TiCl4(g) + 3/2 H2(g) + C*", "steps": [{"step": "Ti(CH3)Cl3(g) → Ti(CH3)Cl3*", "values": "as above"}, {"step": "Ti(CH3)Cl3* → Ti(CH3)Cl2* + Cl*", "values": "as above"}, {"step": "Ti(CH3)Cl2* → TiCl2* + CH3*", "values": "as above"}, {"step": "TiCl2* → TiCl* + Cl*", "times": "1/4", "values": "as above"}, {"step": "TiCl* → Ti* + Cl*", "times": "1/4", "values": "as above"}, {"step": "TiCl2* + Cl* → TiCl3*", "times": "3/4", "rev-vdW-DF2": [0.18, 0.63, 5.9, 7.1, 7.9], "r²SCAN+rVV10": [0.18, 0.71, 5.0, 6.3, 7.3], "optB88-vdW": [0.02, 0.45, 7.8, 8.6, 9.2], "RPBE": [0.4, 0.49, 7.4, 8.3, 9.0], "bonds_at_the_saddle": "Ti–Cl 3.35 Å", "log10_prefactor": 12.6}, {"step": "TiCl3* + Cl* → TiCl4*", "times": "3/4", "rev-vdW-DF2": [1.39, 1.39, -0.5, 2.0, 3.7], "r²SCAN+rVV10": [1.55, 1.55, -1.8, 0.9, 2.8], "optB88-vdW": [1.29, 1.31, -0.1, 2.3, 4.0], "RPBE": [0.34, 0.88, 4.5, 6.1, 7.2], "bonds_at_the_saddle": "Ti–Cl 2.37 Å", "log10_prefactor": 14.3}, {"step": "TiCl4* → TiCl4(g)", "times": "3/4", "rev-vdW-DF2": [0.44, 0.44, 11.6, 12.2, 12.6], "r²SCAN+rVV10": [0.45, 0.45, 11.5, 12.1, 12.5], "optB88-vdW": [0.56, 0.56, 10.3, 11.2, 11.7], "RPBE": [-0.24, 0.0, 13.0, 13.1, 13.1], "log10_prefactor": 16.1}, {"step": "CH3* → CH2* + H*", "values": "as above"}, {"step": "CH2* → CH* + H*", "values": "as above"}, {"step": "CH* → C* + H*", "rev-vdW-DF2": [0.19, 1.5, -1.5, 1.1, 2.9], "r²SCAN+rVV10": [0.19, 1.67, -3.3, -0.5, 1.6], "optB88-vdW": [0.15, 1.51, -1.6, 1.0, 2.8], "RPBE": [0.3, 1.57, -2.3, 0.4, 2.3], "bonds_at_the_saddle": "C–H 1.61 Å", "log10_prefactor": 14.2}, {"step": "2 H* → H2*", "times": "3/2", "values": "as above"}, {"step": "H2* → H2(g)", "times": "3/2", "values": "as above"}, {"step": "Ti* → Ti(s)", "times": "1/4", "values": "as above"}, {"step": "TiSi2(s) → TiSi(s) + Si*", "times": "1/2", "reaction_energy_eV": {"rev-vdW-DF2": 0.1, "r²SCAN+rVV10": 0.0, "optB88-vdW": -0.03, "RPBE": 0.07}}, {"step": "1/2 Ti(s) + Si* → 1/2 TiSi2(s)", "times": "1/2", "values": "as above"}]}, "by_thermodynamics": {"about": "Each reactant's most favourable overall reaction by itself or with the film, whatever its rate, among the calculated solids and this network's gases, by rev-vdW-DF2's free energy at 300 °C.", "Ti(CH3)Cl3": {"reaction": "1/4 TiSi2(s) + Ti(CH3)Cl3(g) → 1/2 SiC(s) + 1/2 TiC(s) + 3/4 TiCl4(g) + 3/2 H2(g)", "electronic energy, and free energy at 200, 300 and 400 °C with each gas at 1 bar, in eV": {"rev-vdW-DF2": [-0.47, -1.2, -1.3, -1.4], "r²SCAN+rVV10": [-0.39, -1.12, -1.22, -1.32], "optB88-vdW": [-0.52, -1.25, -1.35, -1.45], "RPBE": [0.02, -0.71, -0.81, -0.91]}, "agreement": "The functionals agree on the sign at 300 °C, where they differ by up to 0.54 eV, or 46% of its mean size."}, "SiH2I2": {"reaction": "1/2 TiSi2(s) + SiH2I2(g) → 2 Si(s) + 1/2 TiI4(g) + H2(g)", "electronic energy, and free energy at 200, 300 and 400 °C with each gas at 1 bar, in eV": {"rev-vdW-DF2": [-0.34, -0.53, -0.57, -0.6], "r²SCAN+rVV10": [-0.32, -0.51, -0.55, -0.59], "optB88-vdW": [-0.55, -0.74, -0.78, -0.82], "RPBE": [-0.18, -0.37, -0.41, -0.44]}, "agreement": "The functionals agree on the sign at 300 °C, where they differ by up to 0.37 eV, or 64% of its mean size."}}, "decomposition_in_the_gas": {"method": "Single points in Gaussian bases in our DFT code, on PBE0-D3(BJ) structures, for the single steps that a search with the learned potential OrbMol-v2 found likeliest. Saddles have transition-state theory's rates, and bonds that break without one a ceiling, from rejoining at every collision. The rates are for 10 Pa of the vapour in 100 Pa of N2, and are forward ones alone, so less is lost where the products rejoin. Surfaces, chains and routes of several steps aren't counted, and can be far faster. Against 5 measured rates of silanes' and aluminium alkyls' eliminations at high pressure, the rates were off by a mean factor of 18.1 in ωB97M-V, 19.8 in PBE0-D3(BJ) and 86.0 in r²SCAN-D4. As free-energy barriers, in ωB97M-V, 8 differences between them of over 0.2 eV (0.68 on average) were 29% off, and 100% had the right sign. So ωB97M-V missed our pass mark (tenfold, with differences under 50% off and 85% right in sign). No transition metal's rate was checked, nor the slowing at low pressure. These rates aren't in the simulation.", "Ti(CH3)Cl3": {"fastest_at_400_°C": "Ti(CH3)Cl3 → TiCl3 + CH3", "log10 of a ceiling on the calculated channels' forward rate per second at 200, 300 and 400 °C": {"ωB97M-V": [-5.4, -1.9, 0.3], "PBE0-D3(BJ)": [-5.9, -2.3, 0.0], "r²SCAN-D4": [-7.2, -3.2, -0.7], "ωB97M(2)": [-7.0, -3.1, -0.6], "CCSD(T)": [-7.2, -3.2, -0.7]}}, "SiH2I2": {"fastest_at_400_°C": "SiH2I2 → SiHI + HI", "log10 of the calculated channels' forward rate per second at 200, 300 and 400 °C": {"ωB97M-V": [-13.2, -8.7, -5.7], "PBE0-D3(BJ)": [-14.2, -9.5, -6.2], "r²SCAN-D4": [-14.1, -9.3, -6.1], "ωB97M(2)": [-13.8, -9.3, -6.1], "CCSD(T)": [-13.5, -9.0, -5.8]}}}}, "simulated_growth": {"about": "Simulated every 25 °C. Growth is the metal's atoms a nm² in the last cycle, and counts from 0.15. It's unlimited, as in chemical vapour deposition, if it's over 30 or if a dose of the precursor by itself still deposits over a quarter as much after 200 to 1,900 s of it, on the shared steps, which lack any traps or routes that this cycle's add. That deposit may then still be changing, by tenfold or more. What one reactant deposits otherwise is named at about that share, and etching is a net loss of the metal. Such rates assume an endless supply of gas. Self-limited growth needn't be saturated, since the cycle may clear the residues that stop a reactant by itself. A window is where growth is self-limited, the metal's share of the deposit is within 9 at.% of the film's, the precursor doesn't go on depositing with its residues, and no foreign solid is named. One is named only if it's favoured at the end of every dose (in unlimited growth, of the precursor's), among the elements and the incomplete set of compounds, nearly all binary, that were calculated. The face also has to hold over one atom a nm² of each of its foreign elements, even if only in whole ligands, so a solid may be favoured within a window too. Of several, the one that gains most for each of its atoms is named, though another may be more stable. Here the precursor by itself gets up to 2,900 s, which end in up to 600 doses of 2 s. All four functionals put every checked deposition from a halide, a carbonyl or RuO4 too far uphill, by about half of its enthalpy's mean size, so a lack of growth, or etching, may be false even where they agree.", "doubt": "The precursor's carbon has no sink in the model's main runs, so any that stays shuts the face, and limits the growth by assumption. A lack of deposition by the precursor alone, or a window's upper end, is therefore no sign that it's stable. In the other limit, if its carbon can also become graphite with no barrier, which may be too easy, the precursor alone first goes on depositing at 200 °C in rev-vdW-DF2. Only bare C atoms and chains become graphite, so any other fragments can jam the face, and delay that by over 100 K. In optB88-vdW the equations couldn't be integrated at some temperatures up to 400 °C, which count as giving no growth. Near or below the simulated amounts of CHC*, DFT's layers rebuild the face or react, so their saturation is unsure, and a real face may go on reacting.", "rev-vdW-DF2": {"outcomes": {"50 to 500 °C": "no growth of TiSi2, with solid C favoured", "525 to 650 °C": "self-limited growth, with solid C favoured"}, "°C": [100, 150, 200, 250, 300, 350, 400], "Ti in a cycle": [0, 0, 0, 0, 0, 0, 0.0086], "Si in a cycle": [0, 0, 0, 0, 0, 0, 0.017], "Ti from the precursor alone, with no sink for its carbon": [0, 0, 0, 0, 0, 0, 0], "Ti from the precursor alone, if its residues can form solids, and its carbon graphite, with no barrier": [0, 0, 0.21, null, 1.2, 1.6, 1.6], "C left in broken ligands by its first dose": [1.4, 1.8, 2.2, 2.9, 3.4, 3.8, 4.1], "at_400_°C_where_the_cycles_give_no_growth": {"left_on_each_nm2": {"Si*": 13, "C2*": 4.2, "C*": 1.3, "SiI*": 0.11}, "most_limiting_step": "C2H2* → C2H2(g), in the dose and purge of SiH2I2. Its barrier on the bare face is 2.42 eV. Made ten times faster both ways, it raises the growth a few cycles later from 0.0086 to 0.044, the most of 16 tried that pile up no residue. Over the last 20 of 200 more cycles the mean growth is 0.066 with that haste, and 0.0086 without."}}, "r²SCAN+rVV10": {"outcomes": {"50 to 75 °C": "no growth of TiSi2, with solid SiC favoured", "100 to 600 °C": "no growth of TiSi2, with solid C favoured", "625 to 650 °C": "self-limited growth, with solid C favoured"}, "°C": [100, 150, 200, 250, 300, 350, 400], "Ti in a cycle": [0, 0, 0, 0, 0, 0, 0], "Si in a cycle": [0, 0, 0, 0, 0, 0, 0], "Ti from the precursor alone, with no sink for its carbon": [0, 0, 0, 0, 0, 0, 0], "Ti from the precursor alone, if its residues can form solids, and its carbon graphite, with no barrier": [0, 0, 0, 0.16, 0.6, 0.83, 1.1], "still_changing_in_the_last_cycle": "200 and 275 °C", "C left in broken ligands by its first dose": [1.3, 1.4, 1.7, 2.2, 2.7, 3.2, 3.7], "at_400_°C_where_the_cycles_give_no_growth": {"left_on_each_nm2": {"Si*": 14, "C2*": 6.0, "C*": 0.55, "SiI*": 0.44}, "most_limiting_step": "None was found within a few cycles, but making C2H2* → C2H2(g) ten times faster both ways helps later. Over the last 20 of 200 more cycles the mean growth is 0.0029 with that haste, and 0.0014 without. No other step was followed so long."}}, "optB88-vdW": {"outcomes": {"50 °C": "no growth of TiSi2, with solid SiC favoured", "75 to 200 °C": "no growth of TiSi2, with solid C favoured", "225 °C": "the equations couldn't be integrated", "250 to 550 °C": "no growth of TiSi2, with solid C favoured", "575 to 650 °C": "self-limited growth, with solid C favoured"}, "°C": [100, 150, 200, 250, 300, 350, 400], "Ti in a cycle": [0, 0, 0, 0, 0, 0, 0.0069], "Si in a cycle": [0, 0, 0, 0, 0, 0.0052, 0.014], "Ti from the precursor alone, with no sink for its carbon": [0, 0, 0, 0, 0, 0, 0], "Ti from the precursor alone, if its residues can form solids, and its carbon graphite, with no barrier": [0, 0, 0.28, 1.7, 7.5, 21, 19], "C left in broken ligands by its first dose": [2.7, 3.1, 3.3, 3.9, 4.1, 4.3, 4.5], "at_400_°C_where_the_cycles_give_no_growth": {"left_on_each_nm2": {"Si*": 13, "C*": 2.5, "C2*": 2.1}, "most_limiting_step": "C2H2* → C2H2(g), in the dose and purge of SiH2I2. Its barrier on the bare face is 2.34 eV. Made ten times faster both ways, it raises the growth a few cycles later from 0.0069 to 0.027, the most of 18 tried that pile up no residue. Over the last 20 of 200 more cycles the mean growth is 0.035 with that haste, and 0.0069 without."}}, "RPBE": {"outcomes": {"50 to 650 °C": "no growth of TiSi2"}, "°C": [100, 150, 200, 250, 300, 350, 400], "Ti in a cycle": [0, 0, 0, 0, 0, 0, 0], "Si in a cycle": [0, 0, 0, 0, 0, 0, 0], "Ti from the precursor alone, with no sink for its carbon": [0, 0, 0, 0, 0, 0, 0], "Ti from the precursor alone, if its residues can form solids, and its carbon graphite, with no barrier": [0, 0, 0, 0, 0, 0, 0], "C left in broken ligands by its first dose": [0, 0, 0, 0, 0, 0, 0], "at_400_°C_where_the_cycles_give_no_growth": {"left_on_each_nm2": {"Si*": 3.8}, "most_limiting_step": "None was confirmed. Making TiCl3* → TiCl3(g) ten times faster both ways raises the growth a few cycles later from 1.2e-06 to 0.00012, the most of 22 tried that pile up no residue, but that gain fades. Over the last 20 of 200 more cycles the mean growth is 6.8e-07 with that haste, and 1.2e-06 without. No other step was followed so long."}}, "rev-vdW-DF2, if every adsorbate crowds every other": {"50 to 150 °C": "no growth of TiSi2", "175 to 225 °C": "no growth of TiSi2, with solid C favoured", "250 to 275 °C": "no growth of TiSi2, with solid TiC favoured", "300 °C": "no growth of TiSi2", "325 °C": "no growth of TiSi2; the precursor by itself deposits more if its residues can form TiC", "350 to 425 °C": "no growth of TiSi2, with solid TiC favoured; the precursor by itself deposits more if its residues can form TiC", "450 to 525 °C": "no growth of TiSi2, with solid C favoured; the precursor by itself deposits more if its residues can form TiC", "550 to 650 °C": "self-limited growth, off the film's composition, with solid C favoured; the precursor by itself deposits more if its residues can form TiC"}, "rev-vdW-DF2, if a metal atom can join or leave the film with one halogen, as at a kink": {"50 to 500 °C": "no growth of TiSi2, with solid C favoured", "525 to 650 °C": "self-limited growth, with solid C favoured"}}, "one_simulated_cycle": {"about": "Cycle 24 of rev-vdW-DF2's simulation at 525 °C, on each nm². Only the largest amounts are given.", "doses": [{"dose": "Ti(CH3)Cl3", "gases_given_off_less_taken_up": {"SiCl2(g)": 0.84, "H2(g)": 0.83, "Ti(CH3)Cl3(g)": -0.58, "C2H2(g)": 0.047, "TiCl3(g)": 0.021}, "left_after_its_purge": {"Si*": 11, "C*": 2.4, "C2*": 2.1}, "change_in_solids": {"TiSi2(s)": 0.55}}, {"dose": "SiH2I2", "gases_given_off_less_taken_up": {"SiH2I2(g)": -4.7, "H2(g)": 4.4, "SiI2(g)": 3.5, "I(g)": 0.55, "TiI4(g)": 0.4, "C2H2(g)": 0.24, "I2(g)": 0.067}, "left_after_its_purge": {"Si*": 13, "C*": 2.6, "C2*": 1.7}, "change_in_solids": {"TiSi2(s)": -0.4}}]}, "simulated_window_up_to_400_°C": {"rev-vdW-DF2": "none", "r²SCAN+rVV10": "none", "optB88-vdW": "none", "RPBE": "none", "agreement": "No functional has one.", "rev-vdW-DF2, if every adsorbate crowds every other": "none", "rev-vdW-DF2, if a metal atom can join or leave the film with one halogen, as at a kink": "none"}}